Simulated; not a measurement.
{"formula": "Sr2PtRhO6", "space_group": "C2/m", "property": "magnetic ground state among collinear orders", "method": {"name": "r²SCAN", "program": "our DFT code", "known_error": "On insulators without a U in our tests, it told rightly whether a magnet has a net moment or is an antiferromagnet in 124 of 135, missed measured ordered moments by 0.4 μB on average, and gave an order to 9 of 22 that really have none. Its competing phases and elements may have used any of our builds. Put on one zero, their energies agreed within 0.13 meV per atom in nine of ten, but about one magnetic run in fifty ended in another state."}, "notes": ["The moments are spins alone, and a site's is that within a sphere whose radius is about 0.4 of its atom's shortest bond. That holds only a third to three quarters of a 4d or 5d ion's spin.", "A label such as O2 counts that element's sites, in the structure's order.", "The values with spin–orbit coupling rest on a further run, with no atom moved and the spins started along c. All the others leave it out.", "The magnetic orders were compared without spin–orbit coupling, which is strong on Rh, and can change which is lowest."], "caution": "Some of these results are doubtful; see the notes after them.", "values": {"magnetic_order": "antiferromagnetic", "kind_of_order_is_decided_in_this_method": true, "net_moment_μB_per_formula_unit": 0.0, "site_moments_μB": {"Rh": [0.49, -0.49], "O2": [0.09, -0.09]}, "with_spin_orbit": {"sizes_of_spin_moments_μB": {"Rh": 0.47}}, "without_it_on_the_same_k_points": {"sizes_of_spin_moments_μB": {"Rh": 0.49}}, "list_of_orders": [{"order": "the ground state's order (spins opposed in none of the Rh–Rh pairs at 5.46 Å, all at 5.58 Å, none at 5.62 Å and all at 5.67 Å)", "energy_meV_per_magnetic_atom": -8.2}, {"order": "spins opposed in none of the Rh–Rh pairs at 5.46 Å, none at 5.58 Å, all at 5.62 Å and all at 5.67 Å", "energy_meV_per_magnetic_atom": -7.3}, {"order": "spins opposed in all of the Rh–Rh pairs at 5.46 Å, half at 5.58 Å, half at 5.62 Å and none at 5.67 Å", "energy_meV_per_magnetic_atom": -2.4}, {"order": "spins opposed in none of the Rh–Rh pairs at 5.46 Å, all at 5.58 Å, all at 5.62 Å and none at 5.67 Å", "energy_meV_per_magnetic_atom": -0.5}, {"order": "parallel spins", "energy_meV_per_magnetic_atom": 0}]}, "structure": {"cell": {"a": 9.729, "b": 5.459, "c": 5.666, "beta": 124.87}, "sites": [["Sr", "4i", 0.2501, 0, 0.745], ["Pt", "2a", 0, 0, 0], ["Rh", "2d", 0, 0.5, 0.5], ["O", "4i", 0.2494, 0, 0.1657], ["O", "8j", 0.0504, 0.2482, 0.3058]], "relaxed_in": "r²SCAN", "starting_structure": "a calculated one from the Alexandria database"}, "ground_state": {"method": "r²SCAN", "program": "our DFT code", "energy_above_hull_meV_per_atom": 51}, "repeats": [{"of": "relaxation and ground state", "report": ["VASP relaxed Sr₂PtRhO₆ again in r²SCAN, from our DFT code's structure but with its own starting spins, with VASP's own PAW files and energies of the elements. Our DFT code's values are in brackets.", "It has space group C2/m, with a = 9.728 Å (9.729 Å), b = 5.459 Å (5.459 Å), c = 5.667 Å (5.666 Å), β = 124.86° (124.87°), and no atom shifted by more than 0.002 Å within the cell.", "Formation energy: −1.744 eV per atom (−1.736).", "Volume: 12.35 Å³ per atom (12.34).", "Gap: 0.23 eV (0.23).", "Net moment: 0.00 μB per formula unit (0.00).", "Largest site moment: 0.50 μB (0.49).", "Magnetism: antiferromagnetic, with no net moment. Spins are parallel out to 5.46 Å, and opposed in all of the Rh–Rh pairs at 5.58 Å and in none at 5.63 Å. The moments within atomic spheres, whose radii are about 0.4 of each atom's shortest bond and so grow with it, are Rh ±0.50, O2 ±0.09 μB.", "This is the lowest state found from ten collinear starts. On the structure relaxed from parallel spins, rougher runs with fewer k-points give the states these energies in meV per Rh, by the share of Rh–Rh pairs that are opposed: this order (none at 5.47 Å, all at 5.57 Å, none at 5.62 Å and all at 5.68 Å), −8.5; none at 5.47 Å, none at 5.57 Å, all at 5.62 Å and all at 5.68 Å, −8.2; all at 5.47 Å, half at 5.57 Å, half at 5.62 Å and none at 5.68 Å, −0.4; parallel, 0. With each relaxed and with the full k-points, this state lies 10.4 meV per Rh below parallel spins. The list leaves out further states, from +1.6 up."], "run_times": {"this_calculation": ["VASP, r²SCAN single point, 8 runs (10 atoms, light settings): from 2.4 min (180 k-points) to 9.2 min (196 k-points, spin-polarised) on 4 vCPUs, summing to 49 min.", "VASP, r²SCAN single point, 9 runs (spin-polarised): from 5.4 min (20 atoms, 98 k-points, light settings) to 17 min (20 atoms, 192 k-points) on 16 vCPUs, summing to 78 min.", "The learned potential PET-OMat, finite-difference Hessian to precondition DFT's relaxation, 3 runs: from 8 s to 13 s (both of those: 10 atoms) on 4 vCPUs (AMD EPYC), summing to 31 s.", "VASP, r²SCAN relaxation, 3 runs (spin-polarised): from 8.2 min (10 atoms, 180 k-points, 2 steps) to 16 min (20 atoms, 48 k-points, 3 steps) on 16 vCPUs, summing to 37 min.", "VASP, r²SCAN single point with band energies (20 atoms, 192 k-points, bands at 214 k-points, spin-polarised): 25 min on 32 vCPUs (Intel Xeon).", "Together these used 47 vCPU-hours."]}}], "notes_on_the_results": {"notes": ["By their coarse meshes of k-points, the list's energies can be several meV off.", "Spins are parallel out to 5.46 Å, and opposed in all of the Rh–Rh pairs at 5.58 Å and in none at 5.63 Å.", "This is the lowest state found from ten collinear starts. The list's distances and energies, per Rh, are from rougher runs with fewer k-points, on the structure relaxed from parallel spins. With the two compared states relaxed and with the full k-points, this state lies 10.1 meV per Rh below parallel spins. The list leaves out further states, from +3.2 up.", "Without a U, the gap in r²SCAN of a compound with moments on an open d shell can be several times too narrow."]}}